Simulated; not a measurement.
{"formula": "LiRuAs", "space_group": "P4/nmm", "property": "relaxed structure and formation energy", "method": {"name": "r²SCAN", "program": "dft", "known_error": "On compounds other than oxides and halides in our tests, it missed measured formation enthalpies by 0.06 eV per atom and volumes by 1.6% on average. Its competing phases and elements may have used any of our builds. Put on one zero, their energies agreed within 0.13 meV per atom in nine of ten, but about one magnetic run in fifty ended in another state."}, "notes": ["A learned potential took the relaxation's first steps, and DFT finished it. No distortion of lower symmetry was looked for, except any that an order of spins or orbitals brings, so the crystal may be unstable against one.", "The hull is built from a list of measured and predicted phases of these elements, in the same method. Most of those were relaxed by a learned potential and then loosely by DFT, which in a few left the potential's cell as it was.", "In our tests the cohesive energies of 22 transition metals missed by 0.4 eV per atom on average, and a compound carries its elements' errors in proportion.", "The states at the Fermi level are averaged over about 0.1 eV.", "The formation energy is relative to bcc Li, hcp Ru and black As (not its usual form).", "Our list of phases has no other structure of this formula, so none was compared."], "structure": {"origin_choice": 2, "cell": {"a": 4.031, "c": 6.055}, "sites": [["Li", "2c", 0.25, 0.25, 0.3329], ["Ru", "2a", 0.75, 0.25, 0], ["As", "2c", 0.25, 0.25, 0.7742]], "relaxed_in": "r²SCAN", "before_relaxation": {"source": "a calculated one, made by putting other elements into a structure from the Materials Project or the Crystallography Open Database and relaxing it with the learned potential PET-OMat", "space_group": "P4/nmm", "origin_choice": 2, "cell": {"a": 4.092, "c": 5.983}, "sites": [["Li", "2c", 0.25, 0.25, 0.3288], ["Ru", "2a", 0.75, 0.25, 0], ["As", "2c", 0.25, 0.25, 0.7739]]}}, "values": {"formation_energy_eV_per_atom": -0.586, "energy_above_hull_meV_per_atom": 0, "cohesive_energy_eV_per_atom": 4.17, "band_gap_eV": 0.0, "states_at_fermi_level_per_eV_per_atom": 0.31, "unenhanced_sommerfeld_coefficient_mJ_per_K2_per_mol_of_atoms": 0.73, "density_g_per_cm3": 6.17, "volume_Å3_per_atom": 16.4, "magnetic_order": "none", "dimensions_of_bonding": 3, "is_polar": false, "nearest_neighbours_Å": {"Ru–As": 2.44, "Li–As": 2.67}, "neighbours": {"Li": "5 As (1 at 2.67 and 4 at 2.92 Å) and 4 Ru at 2.85 Å [1 more As at 3.38 Å]", "Ru": "4 As at 2.44 Å, 4 Ru at 2.85 Å and 4 Li at 2.85 Å [RuAs₄ tetrahedron]", "As": "4 Ru at 2.44 Å and 5 Li (1 at 2.67 and 4 at 2.92 Å)"}, "shortest_distances_of_other_pairs_Å": {"Li–Li": 3.5}, "lowest_mixture_of_other_formulas": [{"formula": "Li3As", "space_group": "P6_3/mmc", "share_of_atoms": 0.444, "formation_energy_eV_per_atom": -0.823, "structure_is_from": "the Materials Project"}, {"formula": "RuAs2", "space_group": "Pnnm", "share_of_atoms": 0.333, "formation_energy_eV_per_atom": -0.451, "structure_is_from": "the Materials Project"}, {"formula": "Ru", "share_of_atoms": 0.222}], "energy_above_that_mixture_meV_per_atom": -70}, "notes_on_the_results": {"notes": ["Through its 5 As, Li shares edges with 8 Li and 4 Ru, and corners with 4 Li (Li–As–Li 154°) and 12 Ru. Through its 4 As, Ru shares edges with 4 Li and 4 Ru, and corners with 12 Li and 4 Ru (Ru–As–Ru 112°).", "The relaxed crystal is itself among the listed phases, one built by analogy with a form of LiFeAs.", "No lower state came from starting with parallel spins."]}, "run_times": {"relaxation_and_ground_state": ["r²SCAN single point, 5 runs (6 atoms): from 8 s (288 k-points, light settings) to 19 s (864 k-points) on 4 vCPUs (Intel Xeon), summing to 60 s.", "r²SCAN relaxation (6 atoms, 384 k-points, 6 steps): 20 s on 4 vCPUs (Intel Xeon).", "r²SCAN single point with band energies (6 atoms, 490 k-points, bands at 209 k-points): 10 s on 4 vCPUs (Intel Xeon).", "Together these used 6.0 vCPU-minutes."]}}